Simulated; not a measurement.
{"formula": "CsPb2O4", "space_group": "R3m", "property": "spin–orbit splittings at the band edges", "method": {"name": "r²SCAN with spin–orbit coupling", "program": "dft", "known_error": "In our tests on 11 semiconductors with no atom heavier than tellurium, r²SCAN's split-off energies were typically 5% under the measured ones (in Carrier and Wei, arXiv:cond-mat/0403409), while its gaps are usually too narrow, and its spin splittings have had only one test against measurement (Sakano et al., arXiv:1205.3005)."}, "notes": ["The bands, and so the gap, were made self-consistent with spin–orbit coupling, with no atom moved.", "Coordinates of k are in the reciprocal axes of the conventional cell.", "The remaining notes are on the crystal's structure and ground state.", "The gap in r²SCAN is typically 20 to 30% too narrow, by our tests."], "structure": {"cell": {"a": 6.797, "c": 21.369}, "sites": [["Cs", "3a", 0, 0, 0], ["Cs", "3a", 0, 0, 0.2728], ["Pb", "3a", 0, 0, 0.5957], ["Pb", "9b", 0.1703, 0.8297, 0.4652], ["O", "3a", 0, 0, 0.4146], ["O", "3a", 0, 0, 0.8568], ["O", "9b", 0.1548, 0.8452, 0.7513], ["O", "9b", 0.1943, 0.8057, 0.1936]], "relaxed_in": "r²SCAN", "starting_structure": "a calculated one from the Alexandria database"}, "values": {"r²SCAN_gap_without_the_coupling_eV": 1.91, "r²SCAN_gap_with_the_coupling_eV": 1.92, "valence_top_at": "near k = (0.01, 0.35, 0.27)", "conduction_bottom_at": "zone-boundary point k = (0, 0, 1.5)", "valence_spin_splitting_meV": 7, "conduction_spin_splitting_meV": 0, "conduction_spin_splitting_coefficient_α_eV_Å": "under 0.05"}, "ground_state": {"method": "r²SCAN", "program": "dft", "energy_above_hull_meV_per_atom": 68, "magnetic_order": "none"}, "notes_on_the_results": {"notes": ["Without the coupling, neither edge is a threefold level that lies clear of the other bands, so no split-off energy is given.", "Spins at the valence edge: the band's two branches lie 7.4 meV apart. The edge is a valley away from the k-points at which time reversal makes them meet, so it has no linear coefficient. Of such points the band comes nearest to the edge at the zone-boundary point k = (0, 0.5, 1), 54 meV lower, near which its branches part by 2αk, with α of 0.08 eV Å roughly across [1 2 0] and next to nothing along it.", "Spins at the conduction edge: the band's two branches lie within 1 meV of each other. Near the zone-boundary point k = (0, 0, 1.5) they have no splitting that is linear in k, or one with a coefficient under 0.05 eV Å. The fit gives about 0.008, which is too small to be resolved here."]}, "run_times": {"this_property": ["r²SCAN+SOC single point with band energies (14 atoms, 50 k-points, with a search for the band edges over many further k-points): 65 s on 16 vCPUs (Intel Xeon)."]}}